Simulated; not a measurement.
{"formula": "HfCu4Sn", "space_group": "F-43m", "property": "electric field gradients and quadrupole couplings", "method": {"name": "r²SCAN", "program": "dft", "known_error": "In our tests on 74 crystals, 83 quadrupole couplings of various elements lay typically 10% from the measured ones, and within 25% four times in five, though small ones can be far off."}, "notes": ["The gradients are for atoms at rest. Vzz is the tensor's principal value of largest size. A coupling is the size of eQVzz/h, for the isotope's tabulated quadrupole moment Q (Stone, IAEA, INDC(NDS)-0833, 2021).", "Spin–orbit coupling is left out, which can move the gradients at and beside Hf and Sn. In our tests it moved some heavy elements' by next to nothing, and Bi's in Bi₂Se₃ by over half."], "values": {"sites": {"Hf": {"Vzz_1e21_V_per_m2": 0.0}, "Cu": {"Vzz_1e21_V_per_m2": -5.01, "asymmetry": 0.0, "Vzz_axis": "along ⟨111⟩", "isotope": "63Cu", "quadrupole_coupling_size_MHz": 26.7, "highest_NQR_line_MHz": 13.3}, "Sn": {"Vzz_1e21_V_per_m2": 0.0}}}, "structure": {"cell": {"a": 7.048}, "sites": [["Hf", "4a", 0, 0, 0], ["Cu", "16e", 0.6258, 0.6258, 0.6258], ["Sn", "4c", 0.25, 0.25, 0.25]], "relaxed_in": "r²SCAN", "starting_structure": "a calculated one from the Alexandria database"}, "ground_state": {"method": "r²SCAN", "program": "dft", "energy_above_hull_meV_per_atom": 114, "magnetic_order": "none"}, "notes_on_the_results": {"notes": ["Among the atoms of Cu, Vzz lies along 4 different directions.", "By Löwdin's projections, Cu's d orbitals hold 9.73 electrons, and dxy + dx²−y² − (dxz + dyz)/2 − dz² is −0.03, with z along the axis of Vzz. These counts move charge from anions to cations, so they compare only between sites with like neighbours, and to about 0.03 electron. A positive imbalance makes Vzz more positive, but uneven p orbitals, which aren't counted, often outweigh it."]}, "run_times": {"this_property": ["r²SCAN single point with electric field gradients, 2 runs (6 atoms): 45 s (13×13×13 k-mesh) and 73 s (17×17×17 k-mesh) on 4 vCPUs (Intel Xeon).", "r²SCAN single point (6 atoms, 1,024 k-points): 36 s on 4 vCPUs (Intel Xeon).", "Together these used 10 vCPU-minutes."]}}